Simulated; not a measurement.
{"formula": "Ni2Pt3Cu", "space_group": "P4/mmm", "property": "magnetic moments under pressure", "method": {"name": "r²SCAN, from cells of slightly less and more volume with the shape and atoms relaxed, at 0 K", "program": "dft", "known_error": "In our tests of r²SCAN on three strongly magnetic metals, the net moment's fall with pressure was within 12% of the measured one in two of them, but three times too small in YFe₂, and in 29 crystals whose d ln m/d ln V was 1 or more, another meta-GGA found no magnetic order in half, and typically differed by a factor of two in the rest."}, "notes": ["The values leave out spin–orbit coupling.", "The remaining notes are on the crystal's structure and ground state.", "r²SCAN can give a metal moments that are too large, or that the real one lacks, and can choose the wrong order."], "structure": {"cell": {"a": 2.726, "c": 10.705}, "sites": [["Ni", "2g", 0, 0, 0.1663], ["Pt", "1c", 0.5, 0.5, 0], ["Pt", "2h", 0.5, 0.5, 0.3295], ["Cu", "1b", 0, 0, 0.5]], "relaxed_in": "r²SCAN", "starting_structure": "a calculated one from the Alexandria database"}, "values": {"log_moment_slope_with_log_volume": 0.84, "hydrostatic_bulk_modulus_GPa": 223}, "ground_state": {"method": "r²SCAN", "program": "dft", "energy_above_hull_meV_per_atom": 6, "magnetic_order": "ferromagnetic"}, "notes_on_the_results": {"notes": ["With 2% less and more volume (steps of 0.02 in ln V), and the shape and atoms relaxed, in the same magnetic order, the pressure changes by +4.70 and −4.23 GPa, which is a bulk modulus of 223 GPa. Each 1% of volume changes a by 0.27% and c by 0.45%.", "The integral of the spin density's size, which is 0.55 μB per atom, changes by −1.73% when squeezed and by +1.64% when stretched, so d ln m/d ln V is 0.84. The net moment changes by −0.043 and +0.041 μB per formula unit."]}, "run_times": {"this_property": ["r²SCAN relaxation in a fixed cell, 5 runs (6 atoms, 1,176 k-points, spin-polarised): from 15 s (2 steps) to 22 s (4 steps) on 16 vCPUs (AMD EPYC), summing to 92 s."]}}